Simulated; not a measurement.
{"formula": "SrCdAsH", "space_group": "P6_3mc", "property": "spin–orbit splittings at the band edges", "method": {"name": "r²SCAN with spin–orbit coupling", "program": "dft", "known_error": "In our tests on 11 semiconductors with no atom heavier than tellurium, r²SCAN's split-off energies were typically 5% under the measured ones (in Carrier and Wei, arXiv:cond-mat/0403409), while its gaps are usually too narrow, and its spin splittings have had only one test against measurement (Sakano et al., arXiv:1205.3005)."}, "notes": ["The bands, and so the gap, were made self-consistent with spin–orbit coupling, with no atom moved.", "Coordinates of k are in the reciprocal axes of the conventional cell.", "The remaining notes are on the crystal's structure and ground state.", "The gap in r²SCAN is typically 20 to 30% too narrow, by our tests."], "structure": {"cell": {"a": 4.447, "c": 10.368}, "sites": [["Sr", "2b", "1/3", "2/3", 0], ["Cd", "2a", 0, 0, 0.2443], ["As", "2b", "1/3", "2/3", 0.321], ["H", "2a", 0, 0, 0.0629]], "relaxed_in": "r²SCAN", "starting_structure": "a calculated one from the Alexandria database"}, "values": {"r²SCAN_gap_without_the_coupling_eV": 1.5, "r²SCAN_gap_with_the_coupling_eV": 1.43, "valence_top_at": "near k = (0.02, 0.01, 0)", "conduction_bottom_at": "Γ", "valence_spin_splitting_meV": 66, "valence_spin_splitting_coefficient_α_eV_Å": "under 0.05", "conduction_spin_splitting_meV": 0, "conduction_spin_splitting_coefficient_α_eV_Å": 0.15}, "ground_state": {"method": "r²SCAN", "program": "dft", "energy_above_hull_meV_per_atom": 0, "magnetic_order": "none"}, "notes_on_the_results": {"notes": ["Without the coupling, neither edge is a threefold level that lies clear of the other bands, so no split-off energy is given.", "Spins at the valence edge: the next level's spin isn't opposed to the edge's. The edge and the nearest level with an opposed spin lie 66 meV apart. The edge lies 0.045 Å⁻¹ from Γ, where time reversal makes them meet, and 18 meV higher than the band there. Near Γ they have no splitting that is linear in k, or one with a coefficient under 0.05 eV Å. The fit gives about 0.019, which is too small to be resolved here.", "Spins at the conduction edge: the band's two branches lie within 1 meV of each other. Near Γ they part by 2αk, with a linear coefficient α of 0.15 eV Å across [0 0 1] and next to nothing along it. The spins circle round the point at right angles to k, in Rashba's pattern. Their component along any one axis makes up at most 50% of their squared length, with each direction of k weighted by its splitting squared. Rashba's pattern makes up 100% of the spins' squared length, with the same weights."]}, "run_times": {"this_property": ["r²SCAN+SOC single point with band energies (8 atoms, 75 k-points, with a search for the band edges over many further k-points): 13 s on 16 vCPUs (AMD EPYC)."]}}